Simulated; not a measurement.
{"formula": "NaCl", "space_group": "Fm-3m", "property": "an insulator's quasiparticle gap, with spin–orbit coupling", "method": {"name": "G₀W₀ with spin–orbit coupling, starting from the crystal as relaxed in r²SCAN", "program": "dft", "run_in": "G₀W₀ from r²SCAN", "as_run": ["G₀W₀ from r²SCAN, by the DFT code, on the structure that r²SCAN relaxed in the DFT code, with the screening's full dependence on frequency and without phonons."], "in_general": "One step of many-body perturbation theory corrects the band edges, usually r²SCAN's. With elements beyond Ni, each then moves as spin–orbit coupling moves it in r²SCAN. Excitons and phonons are left out. On 23 heavy-atom crystals it missed measured gaps by 0.2 eV on average and 0.9 at worst, mostly too wide. Beyond those, CsF's was 0.8 too narrow. Copper's filled d levels make gaps about 1 eV too narrow, probably partly because our basis is incomplete. The DFT code calculates the quasiparticle levels, and r²SCAN's with and without the coupling. Our own scripts extrapolate the first in plane waves and k-points, interpolate them onto the crystal's denser bands, and add the coupling's effect.", "caveats": ["No parameter was fitted to measurement, but r²SCAN is G₀W₀'s usual start here because it came nearest to measured gaps in tests, which may have included this crystal."]}, "notes": ["G₀W₀ from r²SCAN, by the DFT code, on the structure that r²SCAN relaxed in the DFT code, with the screening's full dependence on frequency and without phonons."], "values": {"band_gap_by_G₀W₀_in_eV": 8.62, "least_direct_gap_by_G₀W₀_in_eV": 8.62, "excess_of_the_least_direct_gap_over_the_band_gap_by_G₀W₀_in_eV": 0}, "structure": {"cell": {"a": 5.606}, "sites": [["Na", "4a", 0, 0, 0], ["Cl", "4b", 0.5, 0.5, 0.5]], "relaxed_in": "r²SCAN", "starting_structure": "a measured one from the Crystallography Open Database"}, "notes_on_the_results": {"notes": ["Band gap by G₀W₀: 8.62 eV, direct, at Γ. Other k-points, in another valley or along a flat band, lie so near an edge in energy that whether the gap is direct is too close to tell. Taken at face value, the valence band is 0.04 eV lower at a point near k = (0.18, 0.18, 0) than at Γ. Here k is in the reciprocal axes of the conventional cell. No atom is heavy enough for spin–orbit coupling to matter, so it wasn't calculated.", "In r²SCAN, G₀W₀'s two edge states lie 5.97 eV apart. With bare exact exchange in place of r²SCAN's exchange and correlation they would lie 13.7 eV apart, so screening takes back 5.0 eV. The quasiparticles' weights Z are 0.82 at the top and 0.87 at the bottom.", "Convergence: 128 k-points, with the screening and the empty bands cut off at 100 eV, give an unconverged 8.31 eV. Extrapolating the mesh, from 64 and 128 points, changes that by −0.02 eV. Extrapolating the basis, by runs with harder PAW files and cutoffs of up to 600 eV on a coarser mesh, changes it by +0.33 eV. The numerical error is about ±0.06 eV, mostly from the basis."], "on_the_method": {"caveats": ["The numerical error is about ±0.06 eV, mostly from the basis."], "uncertainty_of_the_calculation": {"band gap": "0.06 eV"}}}, "run_times": {"this_calculation": ["G₀W₀@r²SCAN quasiparticle energies with their ground state, 6 runs (2 atoms): from 1 s (2×2×2 k-mesh, 108 bands, 100 eV screening cutoff) to 85 s (2×2×2 k-mesh, 1,478 bands, 600 eV screening cutoff) on 4 vCPUs (Intel Xeon), summing to 2.7 min.", "r²SCAN single point with band energies (2 atoms, 6×6×6 k-mesh, bands at 9 k-points): 3 s on 4 vCPUs (Intel Xeon).", "Together these used 11 vCPU-minutes."]}}